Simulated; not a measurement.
{"formula": "HfPd5In2", "space_group": "I4/mmm", "property": "relaxed structure and formation energy", "method": {"name": "r²SCAN", "program": "dft", "known_error": "On alloys and other crystals with few anions or none in our tests, it missed measured formation enthalpies by 0.05 eV per atom and volumes by 1.5% on average. Its competing phases and elements may have used any of our builds. Put on one zero, their energies agreed within 0.13 meV per atom in nine of ten, but about one magnetic run in fifty ended in another state."}, "notes": ["A learned potential took the relaxation's first steps, and DFT finished it. No distortion of lower symmetry was looked for, except any that an order of spins or orbitals brings, so the crystal may be unstable against one.", "The values with spin–orbit coupling rest on a further run, with no atom moved. All the others leave it out.", "The hull is built from a list of measured and predicted phases of these elements, in the same method. Most of those were relaxed by a learned potential and then loosely by DFT, which in a few left the potential's cell as it was.", "In our tests the cohesive energies of 22 transition metals missed by 0.4 eV per atom on average, and a compound carries its elements' errors in proportion.", "The states at the Fermi level are averaged over about 0.1 eV.", "A label such as Pd1 counts that element's sites, in the structure's order.", "The formation energy is relative to hcp Hf, fcc Pd (ferromagnetic in r²SCAN, unlike the real metal; the moments lower that metal by about 10 meV per Pd atom) and tetragonal In.", "Our list of phases has no other structure of this formula, so none was compared."], "structure": {"cell": {"a": 4.142, "c": 15.477}, "sites": [["Hf", "2a", 0, 0, 0], ["Pd", "2b", 0, 0, 0.5], ["Pd", "8g", 0, 0.5, 0.1227], ["In", "4e", 0, 0, 0.2564]], "relaxed_in": "r²SCAN", "before_relaxation": {"source": "a calculated one from the Alexandria database", "space_group": "I4/mmm", "cell": {"a": 4.181, "c": 15.589}, "sites": [["Hf", "2a", 0, 0, 0], ["Pd", "2b", 0, 0, 0.5], ["Pd", "8g", 0, 0.5, 0.1223], ["In", "4e", 0, 0, 0.2562]]}}, "values": {"formation_energy_eV_per_atom": -0.681, "energy_above_hull_meV_per_atom": 46, "cohesive_energy_eV_per_atom": 4.64, "band_gap_eV": 0.0, "states_at_fermi_level_per_eV_per_atom": 0.22, "unenhanced_sommerfeld_coefficient_mJ_per_K2_per_mol_of_atoms": 0.51, "density_g_per_cm3": 11.76, "volume_Å3_per_atom": 16.6, "magnetic_order": "none", "formation_energy_with_spin_orbit_eV_per_atom": -0.68, "band_gap_with_spin_orbit_eV": 0.0, "states_at_fermi_level_with_spin_orbit_per_eV_per_atom": 0.22, "dimensions_of_bonding": 3, "is_polar": false, "nearest_neighbours_Å": {"Pd–In": 2.79, "Hf–Pd": 2.81, "Pd–Pd": 2.81}, "neighbours": {"Hf": "12 Pd (8 at 2.81 and 4 at 2.93 Å) [cuboctahedron]", "Pd1": "8 Pd at 2.81 Å and 4 Hf at 2.93 Å [cuboctahedron]", "Pd2": "4 In (2 at 2.79 and 2 at 2.93 Å), 2 Hf at 2.81 Å and 6 Pd (2 at 2.81 and 4 at 2.93 Å) [cuboctahedron]", "In": "8 Pd (4 at 2.79 and 4 at 2.93 Å) and 4 In at 2.94 Å [cuboctahedron]"}, "shortest_distances_of_other_pairs_Å": {"Hf–In": 3.97}, "lowest_mixture_of_other_formulas": [{"formula": "HfPd3", "space_group": "P6_3/mmc", "share_of_atoms": 0.5, "formation_energy_eV_per_atom": -0.881, "structure_is_from": "the Materials Project"}, {"formula": "Pd13In9", "space_group": "P-3m1", "share_of_atoms": 0.262, "formation_energy_eV_per_atom": -0.588, "structure_is_by_analogy": true}, {"formula": "Pd2In3", "space_group": "P-3m1", "share_of_atoms": 0.238, "formation_energy_eV_per_atom": -0.556, "structure_is_from": "the Materials Project"}], "energy_above_that_mixture_meV_per_atom": 46}, "notes_on_the_results": {"notes": ["No lower state came from starting with parallel spins.", "Its electrons could fill whole bands, but these overlap the next by at least 1.74 eV."]}, "run_times": {"relaxation_and_ground_state": ["The learned potential PET-MAD, first guess at the structure, which DFT may not use (8 atoms): 13 s on 4 vCPUs (AMD EPYC).", "r²SCAN single point, 5 runs (8 atoms): from 7 s (243 k-points, light settings) to 19 s (800 k-points) on 4 vCPUs (AMD EPYC), summing to 54 s.", "r²SCAN relaxation (8 atoms, 400 k-points, 5 steps): 19 s on 4 vCPUs (AMD EPYC).", "r²SCAN single point with band energies (8 atoms, 400 k-points, bands at 172 k-points): 27 s on 4 vCPUs (AMD EPYC).", "r²SCAN single point with density of states (8 atoms, 147 k-points, 1,176-point k-mesh for the density of states): 16 s on 4 vCPUs (AMD EPYC).", "r²SCAN+SOC single point with density of states (8 atoms, 147 k-points, 1,176-point k-mesh for the density of states): 17 s on 16 vCPUs (AMD EPYC).", "Together these used 13 vCPU-minutes."]}}